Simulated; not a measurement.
{"formula": "La3Ir4Zn7", "space_group": "C2/m", "property": "Mössbauer parameters", "of": {"nucleus": "193Ir"}, "method": {"name": "r²SCAN", "program": "dft", "known_error": "These runs use's own PAW data, which differ from the ground state's."}, "notes": ["Spin–orbit coupling is left out, which can move the gradients at and beside Ir. In our tests it moved some heavy elements' by next to nothing, and Bi's in Bi₂Se₃ by over half."], "values": {"sites": {"Ir1": {"isomer_shift_mm_per_s": 0.94, "quadrupole_splitting_mm_per_s": 3.12, "Vzz_1e21_V_per_m2": 20.2, "asymmetry": 0.06, "Vzz_axis": "at 65° to its shortest bond (to Zn)"}, "Ir2": {"isomer_shift_mm_per_s": 1.23, "quadrupole_splitting_mm_per_s": -2.76, "Vzz_1e21_V_per_m2": -17.3, "asymmetry": 0.47, "Vzz_axis": "at 70° to its shortest bond (to Zn)"}}, "mean_isomer_shift_mm_per_s": 1.08}, "structure": {"cell": {"a": 15.299, "b": 4.337, "c": 9.735, "beta": 125.46}, "sites": [["La", "2a", 0, 0, 0], ["La", "4i", 0.3049, 0, 0.2953], ["Ir", "4i", 0.0983, 0, 0.8089], ["Ir", "4i", 0.3204, 0, 0.7088], ["Zn", "2c", 0, 0, 0.5], ["Zn", "4i", 0.1414, 0, 0.4066], ["Zn", "4i", 0.3167, 0, 0.9825], ["Zn", "4i", 0.4906, 0, 0.7254]], "relaxed_in": "r²SCAN", "starting_structure": "a calculated one from the Alexandria database"}, "ground_state": {"method": "r²SCAN", "program": "dft", "energy_above_hull_meV_per_atom": 50, "magnetic_order": "none"}, "notes_on_the_results": {"notes": ["The parameters are for atoms at rest. Velocities are for the γ ray of 73 keV. The splitting has the sign of eQVzz, for the ground level's tabulated quadrupole moment Q of +751 mb (Stone, IAEA, INDC(NDS)-0833, 2021). A site's number counts its element's sites in the structure's order.", "By Löwdin's projections in the DFT code, Ir1's d orbitals hold 8.44 electrons, and dxy + dx²−y² − (dxz + dyz)/2 − dz² is −0.02, with z along the axis of Vzz; Ir2's d orbitals hold 8.39 electrons, and dxy + dx²−y² − (dxz + dyz)/2 − dz² is −0.03, with z along the axis of Vzz. These counts move charge from anions to cations, so they compare only between sites with like neighbours, and to about 0.03 electron. A positive imbalance makes Vzz more positive, but uneven p orbitals, which aren't counted, often outweigh it.", "The isomer shift is against Ir metal, from the density at the nucleus by a straight line that is fitted to the measured shifts of 7 sites. So few sites make the known error itself unsure, and five of them are complex ions, which we calculated in salts of our own choice."]}, "run_times": {"this_property": ["r²SCAN single point with electric field gradients (14 atoms, 756 k-points): 34 s on 16 vCPUs (Intel Xeon).", "r²SCAN single point with electric field gradients on a coarser k-mesh as a check (14 atoms, 375 k-points): 2.4 min on 4 vCPUs (Intel Xeon).", "r²SCAN single point (14 atoms, 375 k-points): 21 s on 16 vCPUs (AMD EPYC).", "Together these used 24 vCPU-minutes."]}}